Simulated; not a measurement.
{"step": "Rh(MeCp)(chd)* → Rh(MeCp)* + chd*", "abbreviations": {"MeCp": "methylcyclopentadienyl, C6H7", "chd": "1,3-cyclohexadiene, C6H8"}, "face": "Rh(211)", "about": "Part of a network of reactions for the thermal atomic layer deposition of Rh on itself. The slab was cut from the crystal at rev-vdW-DF2's lattice (a = 3.811 Å), and is 8.4 Å thick, with its lowest 50% of atoms held. It has (111) terraces three atoms wide, between (100) steps. In rev-vdW-DF2's tests of this slab with Cl, CO and an adatom, a finer k-mesh than the energies' moved an energy of adsorption by up to 0.02 eV (1.3%), a wider cell (where the site was the same) by 0.006 eV (0.4%), and more held layers by 0.03 eV (1.7%), where the percentages are of those energies' mean size. The clean slab has no moment in rev-vdW-DF2, but r²SCAN+rVV10 has a magnetic state that is 2 meV an atom lower, which isn't used.", "method": "Plane-wave PAW DFT in our DFT code. rev-vdW-DF2 made the structures and vibrations, from starts that learned potentials proposed, and r²SCAN+rVV10, optB88-vdW and RPBE are single points on those structures. optB88-vdW is close kin to rev-vdW-DF2, so their agreement shows little, and RPBE has no dispersion, so it binds large fragments too weakly. A star marks what is adsorbed. Each fragment is alone in its cell on a clean face, where a film that grows is crowded and rough. Energies are electronic, with no zero-point energy unless they say so. The slab is Rh120, with its lowest 60 atoms held, in a cell of 1.78 nm² by 27.5 Å, with a dipole correction. Its k-mesh is 2×2 shifted for structures and 2×2 shifted for energies, which are extrapolated from a Gaussian smearing of 0.2 eV. Each energy had a search for lower electronic states. rev-vdW-DF2's also tested for a magnet, and the other methods have spin only where it found one. Wavenumbers are with the slab held still, so by the reduced mass the stretch of a bond to one of its atoms is too low, by up to about half where that atom is much the lighter. Reactants and products are each at their lowest found, and apart, from runs that aren't among those timed here. For a metal complex that any cycle doses, a whole silane, H2, O2, O3 and N2O, that is only among the forms in which it lands from the gas. Free molecules and solids were relaxed in rev-vdW-DF2 too, in cells and meshes of their own, and each method has one cutoff for them and the slab. Atoms count as bonded within 1.22 times the sum of their covalent radii plus 0.1 Å, and hollows of different stacking aren't told apart.", "search": "The learned potential PET-MAD began 32 scans, and refined the lowest, which it also tried at 24 other places. Another learned potential climbed from 32 copies of the lowest tops. DFT tried 1 of the lowest paths, and a lower one may exist. Moves between sites and conformers are taken to be faster than the step. One calculator jumped between all these structures, which is the likely cause of any warning on its trajectory's energy.", "known_errors": ["Against 15 barriers of small molecules on Ru, Rh, Ir and NiAl, derived from measurements (three are those of functionals that match molecular beams, one of them RPBE), the mean absolute error was 0.41 eV (46% of the mean size) in rev-vdW-DF2, 0.50 (55%) in r²SCAN+rVV10, 0.35 (39%) in optB88-vdW and 0.16 (18%) in RPBE. On average rev-vdW-DF2 put the 7 from the gas 0.56 eV (77%) too low, the 5 splittings on the surface 0.29 eV (31%) too low and the 3 recombinations 0.28 eV (22%) too high. In rev-vdW-DF2, 29 differences between them of over 0.2 eV (0.87 on average) were 58% off, and 86% had the right sign. So rev-vdW-DF2 missed our pass mark (0.2 eV and 25%, with differences under 50% off and 85% right in sign). RPBE met it. Trends between faces are barely tested. No measured case had a halogen, a precursor or a large ligand, or was on Mo or a silicide.", "In all 26 whole reactions that were checked against tabulated enthalpies (of metal halides, carbonyls and RuO₄), all four methods put the way from the gaseous precursor to the film too far uphill, by a mean 1.6 to 1.9 eV a molecule (47% to 57% of the mean size). Their spread doesn't show this error, and how it's shared among the steps is unknown.", "A random 162 steps were searched again on PET-MAD alone, about three times as hard and from another seed. In rev-vdW-DF2 its top was over 0.1 eV lower (about 14% of a typical barrier) in 24, and that much higher in 11. Only 10 of the lower ones were converged saddles that lead to the products, and those were at most 0.5 eV lower.", "As a test of the program alone, VASP made r²SCAN+rVV10 single points on the same structures for 1099 steps of smaller fragments without spin. Its barriers differed from our DFT code's by a mean 0.004 eV (0.6% of their mean size), and by at most 0.03."], "outcome": "The top is a saddle that was converged on DFT's forces, with a negative curvature along its mode. DFT relaxations from its two sides gave the structures before and after it. Those could stop at 0.05 eV/Å, so either may be a shelf and no true minimum. It's the highest point of a path of several stages, not all of which DFT followed. The reactants are still whole on both sides of this saddle, so it only changes how they're bound. A further search went on from there towards the products, and its top lies 0.22 eV lower in rev-vdW-DF2.", "top_above_the_reactants_eV": {"rev-vdW-DF2": 0.25, "r²SCAN+rVV10": 0.36, "optB88-vdW": 0.22, "RPBE": -0.08, "range": "0.44 eV, 193% of their mean size (0.14 eV without RPBE)"}, "top_above_the_free_molecule_eV": {"rev-vdW-DF2": -3.06, "r²SCAN+rVV10": -3.59, "optB88-vdW": -3.01, "RPBE": -0.05, "range": "3.54 eV, 146% of their mean size (0.58 eV without RPBE)", "signs": "agree"}, "reaction_energy_eV": {"rev-vdW-DF2": -1.98, "r²SCAN+rVV10": -2.0, "optB88-vdW": -2.03, "RPBE": -2.69, "range": "0.71 eV, 33% of their mean size (0.05 eV without RPBE)", "signs": "agree"}, "rates": {"about": "By transition-state theory, at kT/h over the highest in free energy of the top and the two sides, with no tunnelling, diffusion or count of equivalent paths. Where two fragments meet, a constant is per site, and is to be multiplied by both coverages. The adsorbate's atoms vibrate harmonically on a rigid slab, with imaginary modes and those under 50 cm⁻¹ raised to that, which understates the entropy of what is loosely bound.", "°C": [200, 300, 400], "forward": {"rev-vdW-DF2_zero_point_change_to_the_top_eV": 0.0, "rev-vdW-DF2_prefactor_over_the_top_at_300_°C_per_s": "1.2e+13", "log10_rate_constant_per_s": {"rev-vdW-DF2": [10.3, 10.9, 11.2], "r²SCAN+rVV10": [9.2, 9.9, 10.4], "optB88-vdW": [10.7, 11.1, 11.4], "RPBE": [13.0, 13.1, 13.1], "range": [3.8, 3.2, 2.7], "range_without_RPBE": [1.5, 1.2, 1.0]}}, "backward": {"rev-vdW-DF2_zero_point_change_to_the_top_eV": -0.06, "rev-vdW-DF2_prefactor_over_the_top_at_300_°C_per_s": "2.7e+12", "log10_rate_constant_per_s": {"rev-vdW-DF2": [-10.7, -6.7, -3.8], "r²SCAN+rVV10": [-12.1, -7.8, -4.8], "optB88-vdW": [-10.8, -6.8, -3.9], "RPBE": [-15.6, -10.6, -7.1], "range": [4.9, 3.9, 3.3], "range_without_RPBE": [1.4, 1.1, 1.0]}}, "from_the_gas": {"about": "Of an ideal gas that is trapped at every collision, and then either leaves or takes this step, on 15 sites a nm².", "collisions_per_site_and_s_at_10_Pa": [5000.0, 4500.0, 4200.0], "log10_chance_per_collision": {"rev-vdW-DF2": [0.0, 0.0, 0.0], "r²SCAN+rVV10": [0.0, 0.0, 0.0], "optB88-vdW": [0.0, 0.0, 0.0], "RPBE": [-5.9, -5.9, -5.8], "range": [5.9, 5.9, 5.8], "range_without_RPBE": [0.0, 0.0, 0.0]}}}, "in_rev-vdW-DF2": {"apart": {"Rh(MeCp)(chd)*": "Rh to 5 Rh; C to 1 Rh (×5)", "Rh(MeCp)*": "Rh to 5 Rh; C to 1 Rh (×4)", "chd*": "C to 1 Rh (×4)"}, "along_the_path": {"before": {"eV_against_the_top_on_the_structures_mesh": -0.09, "parting_Rh1–C15_Å": 2.18, "bonded": "Rh to 5 Rh; C to 1 Rh (×4)"}, "top": {"eV_against_the_top_on_the_structures_mesh": 0.0, "parting_Rh1–C15_Å": 2.13, "bonded": "Rh to 5 Rh; C to 1 Rh (×4)"}, "after": {"eV_against_the_top_on_the_structures_mesh": -1.07, "parting_Rh1–C15_Å": 2.22, "bonded": "Rh to 5 Rh; C to 1 Rh (×5); C to 2 Rh; H to 1 Rh"}}, "at_the_top": {"bonds_to_the_slab_Å": {"Rh1–Rh(s)": [2.66, 2.67, 2.7, 2.75, 2.77], "C6–Rh(s)": [2.04], "C7–Rh(s)": [2.18], "C11–Rh(s)": [2.12], "C13–Rh(s)": [2.2]}, "own_bonds_Å": {"C2–C6": 1.52, "C6–C7": 1.49, "Rh1–C9": 2.15, "C7–C9": 1.49, "C9–C11": 1.5, "C6–C13": 1.5, "C11–C13": 1.48, "Rh1–C15": 2.13, "Rh1–C17": 2.4, "C15–C17": 1.45, "C17–C19": 1.38, "C19–C21": 1.5, "C21–C24": 1.54, "Rh1–C27": 2.25, "C15–C27": 1.41, "C24–C27": 1.51}, "bader_charge_e": -0.06, "bader_charges_e": {"Rh1": 0.24, "C2": 0.02, "C6": -0.07, "C7": -0.11, "C9": -0.09, "C11": -0.09, "C13": -0.1, "C15": -0.09, "C17": -0.1, "C19": -0.05, "C21": 0.04, "C24": 0.05, "C27": -0.07}, "work_function_eV": {"clean": 5.14, "with_it": 4.13}, "d_band_centre_of_the_bonded_atoms_when_clean_eV": -1.77, "largest_move_of_a_slab_atom_Å": 0.18, "wavenumbers_cm-1": "95i 54 68 76 100 112 118 142 144 179 200 228 232 241 284 293 318 359 392 423 524 530 539 545 567 686 703 726 744 764 795 804 810 824 867 881 882 893 898 931 949 951 966 972 987 992 1034 1037 1068 1111 1115 1156 1173 1193 1199 1214 1252 1272 1291 1296 1323 1337 1380 1406 1415 1418 1423 1448 1510 2753 2871 2901 2908 2910 2919 2920 2925 2957 2971 2974 2998 3028 3062 3066", "structure_Å": "Rh1 0.00 0.00 0.92; C2 -2.55 4.44 2.66; H3 -1.91 4.42 3.57; H4 -3.53 4.02 2.94; H5 -2.69 5.49 2.37; C6 -1.88 3.64 1.56; C7 -1.65 2.18 1.79; H8 -2.23 1.71 2.59; C9 -0.18 1.95 1.79; H10 0.25 1.69 2.77; C11 0.47 3.18 1.23; H12 1.33 3.55 1.81; C13 -0.61 4.16 0.98; H14 -0.39 5.22 1.21; C15 0.77 -1.69 1.98; H16 1.26 -2.44 1.35; C17 -0.63 -1.83 2.32; H18 -1.21 -2.68 1.88; C19 -1.23 -0.99 3.25; H20 -2.31 -1.05 3.38; C21 -0.45 -0.15 4.21; H22 -0.64 -0.55 5.23; H23 -0.88 0.86 4.24; C24 1.06 -0.11 3.93; H25 1.59 -0.77 4.64; H26 1.47 0.90 4.12; C27 1.45 -0.58 2.54; H28 2.49 -0.44 2.26; Rh(s) -0.31 1.39 -1.38; Rh(s) 0.24 -1.27 -1.42; Rh(s) 2.09 0.51 -0.65; Rh(s) -2.45 1.02 0.13; Rh(s) -1.98 -1.69 0.03; Rh(s) -3.17 3.58 -0.03; Rh(s) 1.54 3.14 -0.61; Rh(s) -0.87 4.07 -1.20"}}, "notes": ["Whatever has over nine atoms other than H is in a wider cell than the rest. Each energy is taken against its own cell's clean slab.", "In RPBE the top lies below the reactants or the products, so the barrier is only the rise to the higher of those."], "doubts": ["Some of these results are doubtful; see the notes after them."], "notes_on_the_results": {"doubts": ["Rh(MeCp)(chd)* has a ring that lies on the slab, and holds its Rh by only one carbon, so it's well on the way to splitting.", "Rh(MeCp)* has a ring that lies on the slab, and holds its Rh by only one carbon, so it's well on the way to splitting."]}, "run_times": ["a search for a fragment's poses with the learned potential PET-MAD (148 atoms): 2,821 s on 16 vCPUs (AMD EPYC).", "a search for a step's saddles with the learned potential PET-MAD, 2 runs (148 atoms): 3,341 to 3,860 s each on 16 vCPUs (AMD EPYC, Intel Xeon).", "rev-vdW-DF2 search for a saddle and its ends in our DFT code, with the learned potential PET-MAD choosing the steps, 2 runs (148 atoms): 2,970 to 5,640 s each on 16 vCPUs (AMD EPYC, Intel Xeon).", "rev-vdW-DF2 relaxation of a slab in our DFT code (120 atoms): 124 s on 16 vCPUs (AMD EPYC).", "rev-vdW-DF2 single point on a slab in our DFT code, with a search for lower electronic states, 3 runs (120 to 148 atoms): 92 to 1,916 s each on 16 vCPUs (AMD EPYC, Intel Xeon).", "r²SCAN+rVV10 single point on a slab in our DFT code, with a search for lower electronic states, 2 runs (120 to 148 atoms): 231 to 377 s each on 16 vCPUs (AMD EPYC).", "optB88-vdW single point on a slab in our DFT code, with a search for lower electronic states, 2 runs (120 to 148 atoms): 150 to 232 s each on 16 vCPUs (AMD EPYC, Intel Xeon).", "RPBE single point on a slab in our DFT code, with a search for lower electronic states, 2 runs (120 to 148 atoms): 76 to 117 s each on 16 vCPUs (AMD EPYC, Intel Xeon).", "searches for saddles and their ends with a learned potential, and not DFT (148 atoms): 60 s on one shared H100.", "rev-vdW-DF2 force constants of an adsorbate by finite differences in our DFT code, 5 runs (148 atoms): 1,615 to 3,961 s each on 16 vCPUs (AMD EPYC, Intel Xeon)."]}